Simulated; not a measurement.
{"formula": "KSi2P3", "space_group": "C2/c", "property": "the gap, split-off energies, and Rashba and valley splittings of an insulator", "method": {"name": "a study of the band edges with spin–orbit coupling, starting from the crystal as relaxed in r²SCAN", "program": "dft", "settings": {"functional": "r2SCAN"}, "run_in": "r²SCAN with spin–orbit coupling", "as_run": ["The DFT code calculated the crystal again in r²SCAN with spin–orbit coupling, self-consistently and with no atom moved."], "in_general": "The DFT code finds the band edges self-consistently with spin–orbit coupling, on the ground state's structure. A Rashba or other linear coefficient is half the slope at which the spins' branches part, from where time reversal joins them. In r²SCAN, split-off energies lie typically 5% under the measurements in Carrier and Wei (arXiv:cond-mat/0403409). One giant Rashba splitting matches Sakano's photoemission (arXiv:1205.3005). The gaps are too narrow. The DFT code gives the levels and spins. Our own scripts take their differences and slopes, and take the crystal field out of a split-off energy by Hopfield's model."}, "notes": ["The DFT code calculated the crystal again in r²SCAN with spin–orbit coupling, self-consistently and with no atom moved.", "The crystal has an inversion, which with time reversal keeps every level twofold, so no band's spins are split."], "values": {"band_gap_with_spin–orbit_coupling_in_r²SCAN_in_eV": 1.23, "split-off_energy_of_the_valence_edge_in_r²SCAN_in_eV": null, "spin_splitting_at_the_valence_edge_in_r²SCAN_in_meV": 0, "linear_coefficient_of_the_valence_edge's_spin_splitting_in_r²SCAN_in_eV_Å": 0, "share_of_Rashba's_pattern_in_the_valence_edge's_spins_in_r²SCAN_in_%": 0, "share_of_the_valence_edge's_spins_on_one_axis_in_r²SCAN_in_%": null, "overall_share_of_the_valence_edge's_spins_on_one_axis_in_r²SCAN_in_%": null, "split-off_energy_of_the_conduction_edge_in_r²SCAN_in_eV": null, "spin_splitting_at_the_conduction_edge_in_r²SCAN_in_meV": 0, "linear_coefficient_of_the_conduction_edge's_spin_splitting_in_r²SCAN_in_eV_Å": 0, "share_of_Rashba's_pattern_in_the_conduction_edge's_spins_in_r²SCAN_in_%": 0, "share_of_the_conduction_edge's_spins_on_one_axis_in_r²SCAN_in_%": null, "overall_share_of_the_conduction_edge's_spins_on_one_axis_in_r²SCAN_in_%": null, "valley_splitting_of_the_valence_edge_in_r²SCAN_in_meV": 0}, "structure": {"cell": {"a": 10.17, "b": 10.169, "c": 21.15, "beta": 96.91}, "sites": [["K", "8f", 0.0791, 0.1877, 0.0678], ["K", "8f", 0.1703, 0.4371, 0.432], ["Si", "4e", 0, 0.0605, 0.25], ["Si", "4e", 0, 0.5643, 0.25], ["Si", "8f", 0.0311, 0.1876, 0.874], ["Si", "8f", 0.2191, 0.4376, 0.6265], ["Si", "8f", 0.2481, 0.1876, 0.75], ["P", "8f", 0.0786, 0.3129, 0.5637], ["P", "8f", 0.1019, 0.4306, 0.185], ["P", "8f", 0.1155, 0.0554, 0.6838], ["P", "8f", 0.1345, 0.1942, 0.3151], ["P", "8f", 0.1487, 0.3197, 0.8162], ["P", "8f", 0.1719, 0.0624, 0.9364]], "relaxed_in": "r²SCAN", "starting_structure": "a measured one from the Crystallography Open Database"}, "notes_on_the_results": {"notes": ["Band gap with the coupling: 1.23 eV, indirect, from a point near k = (0.27, 0.29, 0.2) to Γ, against 1.23 eV without it. At the conduction edge's k-point the direct gap is only 88 meV wider. Here k is in the reciprocal axes of the conventional cell.", "Without the coupling, neither edge is a threefold level that lies clear of the other bands, so no split-off energy is given."]}, "run_times": {"this_calculation": ["r²SCAN+SOC single point with band energies (48 atoms, 15 k-points, with a search for the band edges over many further k-points): 53 s on 16 vCPUs (AMD EPYC)."]}}